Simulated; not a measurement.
{"material": "amorphous Mg₅₀Si₅₀ oxide", "nominal_atomic_percent": {"Mg": 20.0, "O": 60.0, "Si": 20.0}, "how_its_cells_were_made": "The learned potential PET-MAD-S 1.6 cooled 6 melts of about 100 atoms (starting temperature 3400 to 4100 K) at 75 to 89 K/ps, with its pressure corrected to DFT's, to 45% of their starting temperature, and then to 300 K in a few ps. VASP, in r²SCAN+rVV10 without spin, then relaxed each glass's atoms and volume at 0 K. Springs kept the hot anions from pairing. So fast a quench leaves more disorder than a real glass has, and the composition may really crystallise or unmix.", "cell": "Number 3 of 6. One cell's values scatter about the glass's.", "atoms_in_the_cell": {"Mg": 20, "O": 60, "Si": 20}, "structure": {"method": "A learned potential's quench, last relaxed in r²SCAN+rVV10 by our DFT code.", "cubic_cell_side_angstrom": 10.649, "positions_angstrom": {"Mg": [[0.29, 9.09, 9.34], [9.93, 0.58, 0.02], [2.21, 5.81, 5.62], [8.42, 2.7, 8.24], [2.0, 4.54, 2.49], [5.49, 0.83, 9.25], [0.62, 0.29, 6.97], [2.9, 6.71, 10.37], [4.57, 0.43, 3.34], [0.62, 3.17, 10.32], [5.0, 6.91, 6.46], [3.96, 1.91, 0.67], [8.69, 8.36, 0.6], [7.46, 5.79, 7.61], [3.86, 9.55, 0.88], [6.4, 8.55, 2.9], [5.06, 3.72, 7.39], [3.26, 7.73, 3.15], [7.28, 5.9, 1.27], [3.09, 1.86, 6.21]], "O": [[0.72, 1.71, 0.97], [0.59, 4.2, 5.68], [7.02, 7.38, 10.6], [3.09, 3.62, 7.12], [3.0, 7.17, 6.92], [0.71, 0.41, 9.21], [1.59, 7.22, 4.38], [9.56, 2.58, 4.51], [10.52, 9.45, 0.68], [8.95, 9.54, 9.55], [0.64, 6.28, 7.03], [3.42, 0.3, 10.08], [4.53, 6.88, 4.48], [9.09, 4.62, 7.46], [3.19, 5.07, 9.32], [4.53, 1.55, 4.93], [7.53, 8.61, 4.58], [0.87, 4.78, 0.69], [1.21, 2.77, 3.29], [9.38, 2.67, 10.02], [8.13, 9.33, 7.15], [2.16, 8.69, 1.71], [0.75, 0.02, 2.93], [0.22, 5.63, 2.92], [7.14, 6.47, 5.87], [3.04, 1.04, 2.21], [10.37, 8.27, 2.87], [5.66, 0.61, 0.7], [7.23, 3.75, 0.48], [7.36, 6.73, 3.06], [5.17, 1.75, 7.36], [5.36, 4.86, 2.93], [5.91, 6.96, 8.23], [2.57, 0.6, 7.55], [4.59, 9.19, 2.72], [6.64, 4.23, 8.59], [2.33, 2.51, 9.47], [5.04, 2.73, 9.86], [3.05, 4.73, 4.21], [8.74, 0.15, 5.06], [6.48, 0.78, 3.17], [7.21, 2.19, 5.8], [8.27, 1.35, 1.21], [0.76, 8.95, 7.3], [6.27, 9.44, 9.07], [5.39, 5.2, 0.33], [7.53, 9.55, 1.63], [1.53, 7.56, 9.25], [1.25, 1.59, 5.54], [3.51, 3.62, 1.48], [5.15, 4.82, 5.82], [4.41, 8.04, 10.29], [6.18, 10.39, 5.87], [9.5, 6.78, 4.79], [7.48, 0.95, 8.68], [3.33, 6.17, 1.71], [9.22, 6.35, 0.88], [9.33, 3.86, 1.79], [0.81, 4.07, 8.38], [9.56, 1.68, 6.98]], "Si": [[4.38, 4.94, 1.61], [7.89, 6.97, 4.57], [2.28, 0.86, 9.09], [8.57, 2.88, 0.76], [0.12, 7.03, 3.81], [6.0, 3.96, 10.06], [4.6, 5.24, 4.37], [7.75, 10.01, 8.6], [0.5, 2.78, 4.8], [5.79, 1.33, 5.92], [1.47, 1.38, 2.35], [0.71, 9.28, 2.05], [10.64, 4.8, 7.14], [5.85, 7.87, 9.58], [10.2, 5.24, 1.47], [8.75, 1.68, 5.58], [2.47, 3.92, 8.55], [7.66, 9.77, 5.67], [1.58, 7.58, 7.61], [6.94, 0.4, 1.7]]}}, "density": {"method": "The volume that VASP's r²SCAN+rVV10 gave after the learned potential's quench.", "known_error": "It was 4% from the measured density (root mean square) in 45 oxide glasses and dense films.", "g_per_cm3": 2.76}, "thermal_conductivity": {"method": "Calculated by the harmonic theory of Allen and Feldman, in r²SCAN+rVV10 without spin, by our plane-wave PAW DFT code. That relaxed the cell's atoms again at its volume, to 0.003 eV/Å, and found its force constants by perturbation theory, at 500 eV and Γ. They were interpolated to 4×4×4 wavevectors, with the long-ranged forces of the Born charges. A mode's diffusivity sums its couplings to the others by the heat flux, and we gave that sum's delta function a Gaussian's standard deviation of 1.4 meV, which is four spacings of the lower half of the modes. The modes have Bose–Einstein statistics, and the structure is frozen at every temperature. Anharmonicity, the long free paths of sound waves, any electrons' heat and a film's interfaces are left out.", "known_error": "It usually reads low, and it failed its check on films. For about 55 bulk oxide glasses at room temperature, it gave a median 0.8 of the measured value, and 0.65 to 1.1 for eight in ten. About a quarter of those were measured as diffusivities, which we multiplied by our own heat capacities. For 19 oxide and nitride films the median was 0.8 too, but that range was 0.5 to 1.6, and it predicted the changes between one laboratory's films no better than assuming none. In–Zn and In–Ga–Zn oxides read 0.45 to 0.75, and no oxide of Hf or Zr could be checked. Other temperatures are nearly unchecked, and the cold values can be much lower still, as Si₃N₄'s was at 100 K.", "at_300_k_w_per_m_k": 1.08, "along_x_y_and_z_at_300_k_w_per_m_k": [1.08, 1.09, 1.06], "by_temperature_w_per_m_k": {"100 K": 0.492, "150 K": 0.726, "200 K": 0.887, "250 K": 0.999, "300 K": 1.08, "400 K": 1.18, "500 K": 1.24, "600 K": 1.28}}, "dielectric_response": {"method": "Perturbation theory in r²SCAN+rVV10 by our DFT code, on a shifted 2×2×2 mesh, with the ions' part from the harmonic modes at Γ. One soft mode can dominate that part in a cell.", "known_error": "These weren't themselves checked against measurements. In 356 oxide cells both constants were a median 2% above those of a method in VASP, whose static constant erred by about 25% against measured oxides. That one was 1.6 to 1.8 times too high for five of nine films with much La or Zr, and only 0.4 to 0.6 of the four highest measured constants, those of Nb₂O₅, SrTa₂O₆, LaLuO₃ and a bismuth borate.", "electronic_dielectric_constant": 2.53, "static_dielectric_constant": 6.68, "mean_born_charges_e": {"Mg": 2.03, "O": -1.69, "Si": 3.04}}, "run_times": ["r²SCAN+rVV10 relaxation, perturbation theory with a field and Allen–Feldman sums in our DFT code (100 atoms): 451 s on 16 vCPUs (AMD EPYC)."]}